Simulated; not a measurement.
{"formula": "CoCuP", "space_group": "P4/nmm", "property": "plasma frequency and Fermi velocity", "method": {"name": "r²SCAN", "program": "The DFT code and BoltzTraP2 26.3.1", "known_error": "In our tests on 28 metals, its plasma frequencies missed the measured ones by 13% in the median and were mostly too high, most of all in the magnets Fe and FeSn, at 1.7 and 2.6 times the measured."}, "notes": ["BoltzTraP2 interpolated the bands from 252 irreducible k-points. The sums over the Fermi surface are at 300 K, without spin–orbit coupling. The plasma frequency is Drude's, unscreened. All electrons are taken to have one mean free path λ, which isn't calculated. Correlations that make electrons heavier are left out.", "These are the figures of the magnetic order that is given, and can change much with that order.", "The remaining notes are on the crystal's structure and ground state.", "r²SCAN puts the magnetic metals Cr, Fe and Co too low in energy beside many of their compounds, so one that has been made can seem unstable, most of all where that element is among its competing phases."], "caution": "The crystal's structure or ground state is in some doubt; see the notes after the results.", "structure": {"origin_choice": 2, "cell": {"a": 3.599, "c": 5.463}, "sites": [["Co", "2a", 0.75, 0.25, 0], ["Cu", "2c", 0.25, 0.25, 0.3481], ["P", "2c", 0.25, 0.25, 0.7608]], "relaxed_in": "r²SCAN", "starting_structure": "a guess, made by putting other elements into a known structure and scaling its cell"}, "values": {"plasma_frequency_eV": 4.26, "rms_fermi_velocity_1e5_m_per_s": 3.58, "resistivity_times_mean_free_path_1e-16_ohm_m2": 11.0, "lowest_plasma_frequency_eV": 3.42, "highest_plasma_frequency_eV": 4.62, "resistivity_times_mean_free_path_along_best_axis_1e-16_ohm_m2": 9.82, "resistivity_times_mean_free_path_along_worst_axis_1e-16_ohm_m2": 14.4, "spin_polarisation_of_current_percent": 26}, "ground_state": {"method": "r²SCAN", "program": "dft", "energy_above_hull_meV_per_atom": 76, "magnetic_order": "ferromagnetic"}, "notes_on_the_results": {"notes": ["The plasma frequency is 4.62 eV in the ab plane and 3.42 along c, with a root mean square of 4.26.", "The resistivity times λ is 9.82 × 10⁻¹⁶ Ω m² in the ab plane and 14.4 along c, with a harmonic mean of 11.0.", "The mean plasma frequency is 3.38 eV for the majority spin and 2.59 eV for the minority spin, which add in squares. In these sums the two spins have 0.45 and 0.19 states per eV and atom, with root-mean-square velocities of 3.39 and 3.98 × 10⁵ m/s. With one relaxation time, the current's spin polarisation is 26%, in favour of the majority spin.", "The remaining notes are on the crystal's structure and ground state.", "DFT often gives a metal weak moments that the real one lacks, so this one's may not be real."]}, "run_times": {"this_property": ["r²SCAN single point with band energies, 3 runs (6 atoms, 1,536 k-points, spin-polarised): from 10 s (bands at 105 k-points) to 14 s (bands at 320 k-points) on 16 vCPUs (AMD EPYC), summing to 37 s.", "BoltzTraP2, band interpolation and Boltzmann transport, 2 runs (6 atoms, 11 bands): 8 s (105 irreducible k-points) and 9 s (252 irreducible k-points) on 4 vCPUs (AMD EPYC).", "Together these used 11 vCPU-minutes."]}}